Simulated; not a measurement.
{"material": "amorphous SiO₂/largely crystalline HfO₂ with an oxide layer of 75% Eu and 25% Rb", "family": "dipole layers between amorphous silica and largely crystalline hafnia", "design": {"dopant": "Rb", "codopant": "Eu", "share": 75}, "added_cations_1e14_per_cm2": {"Eu": 5.44, "Rb": 1.81}, "method": "Learned potentials made this structure. NEP89 quenched the two films, and PET-MAD relaxed them, and then, with every mass set to 25 u, melted the middle of the stack at 5000 K, held it at 3200 K for 4.5 ps, cooled it to 1400 K in 9 ps and then to 100 K, and relaxed it. r²SCAN in VASP at 420 eV (PAW, Γ point, dipole correction) then relaxed it for up to 12 steps, towards 0.12 eV/Å. Atoms tagged 0 stayed where the potentials put them, and those tagged 2 moved as one body. A threshold shift is the vacuum step of a blank, which is the same stack with a layer of HfO₂, less this stack's. The learned potential is poor for open 4f shells, so it melted Y in place of Eu, and only the DFT relaxation tells the two apart. There Eu is trivalent, with its 4f electrons held in the core, so their levels are left out of the gap. Our DFT code has no PAW file of Eu, Gd or Yb with 4f in the core, so VASP calculated these cells. The undoped ones are our DFT code's.", "check_against_measurements": "This method missed its check: for six elements, differences between mean shifts were 0.32 V off, where 0.25 was allowed and predicting no change gives 0.44. That supports a large change's direction, and not its size. The other quantities are unchecked. No measured shift was compared for Eu. No measured shift was compared for Rb.", "limits": "There is no silicon channel, gate metal or fixed charge, and the layer was put at the interface by hand. The potentials have no explicit long-range electrostatics. PET-MAD's energies favour large dipoles more than r²SCAN's do, so it probably exaggerates differences between layers. The slab's free faces can set its gap. The melt's height is fixed by an assumed volume for each oxide, which the added thickness mostly repeats.", "note": "This is one small glass. Its step scatters from glass to glass by 0.6 to 1.2 V, depending on the layer, so only the mean of many is a prediction. A state's shares are of its weight inside VASP's PAW spheres, and another division would give other shares.", "zero_of_the_shifts": "The blank only adds HfO₂ to HfO₂, which should shift nothing, yet its vacuum step lies 0.26 ± 0.05 V from that of the stack with no layer, for an unknown cause. So the zero of these shifts is unsure by about that much, and those from the blank were mostly more negative than the measured ones.", "threshold_shift_of_all_cells_V": {"mean": -0.809, "standard_error": 0.083, "cells": 127, "mean_from_the_stack_with_no_layer": -0.547}, "r2SCAN": {"vacuum_step_hafnia_less_silica_eV": -1.639, "slab_gap_eV": 3.833, "highest_filled_state_shares": {"O": 0.82, "Si": 0.0, "Hf": 0.03, "Eu": 0.15, "Rb": 0.01}, "lowest_empty_state_shares": {"O": 0.18, "Si": 0.0, "Hf": 0.56, "Eu": 0.25, "Rb": 0.01}, "threshold_shift_V": 0.344, "largest_force_left_eV_per_angstrom": 0.216, "dopants": {"Eu": {"effective_coordination_number": 5.05, "oxygen_bond_angstrom": 2.283, "share_of_its_oxygens_on_Si": 0.38, "share_of_its_oxygens_on_Hf": 0.65}, "Rb": {"effective_coordination_number": 6.86, "oxygen_bond_angstrom": 2.955, "share_of_its_oxygens_on_Si": 0.31, "share_of_its_oxygens_on_Hf": 0.69}}, "Si_O_Si_bridges": 43, "oxygens_on_one_Si": 10, "O_O_bonds": 0}, "structure_from_the_learned_potentials": {"cell_angstrom": [10.5, 10.5, 29.0], "elements": "O O Si O O O O Si O O O Si O O O Si O Si Si O O O O O O O Si O Si Si O O O Si O O Si O Si O Si O O O O Si O O Si O Si O O O O Si O O Si O O Si Si O O Si Si O Si Si O O O O Hf O O O O O O O O O Hf Hf O Hf Hf O O Hf O Hf O O O Hf O Hf Hf O O O O O O Hf Hf O O O Hf Hf O O Hf O Hf O O Hf O O O Hf O O O O Hf Hf O Hf O O O Hf O O O O Hf Hf Eu O Eu O Eu O Eu O O O O O Eu Rb O Eu O Rb", "tags": "100010011000011001001011001001101010111110011001111100111000010011110011221211122212221211122112112121212221221112121211222212211112221121112121111111111111111111", "positions_angstrom": [[6.5, 9.522, 9.541], [10.329, 9.98, 5.306], [3.38, 1.358, 6.009], [6.757, 5.049, 8.203], [9.45, 3.222, 16.149], [6.169, 8.656, 5.506], [4.841, 9.188, 7.688], [4.372, 9.705, 12.059], [3.139, 4.873, 10.781], [3.032, 5.545, 5.081], [8.821, 7.913, 5.382], [7.364, 7.682, 6.049], [7.902, 3.769, 6.234], [8.962, 9.174, 9.277], [4.383, 1.545, 14.667], [0.332, 0.782, 6.124], [10.494, 8.426, 7.414], [3.866, 2.222, 9.029], [10.331, 9.633, 8.504], [9.469, 2.91, 8.23], [8.685, 1.186, 10.112], [4.723, 3.605, 8.83], [10.191, 5.719, 14.614], [4.741, 0.938, 9.575], [10.488, 4.592, 6.526], [1.016, 7.548, 5.115], [8.348, 1.703, 8.673], [3.54, 8.05, 5.743], [9.413, 3.357, 6.67], [3.648, 4.838, 12.3], [0.861, 3.889, 11.609], [0.295, 0.471, 7.728], [2.522, 2.564, 9.853], [10.304, 8.426, 5.784], [5.233, 5.054, 12.53], [1.853, 0.997, 5.689], [10.368, 0.665, 13.502], [2.903, 6.029, 13.099], [4.232, 1.966, 13.132], [7.564, 4.098, 13.302], [1.804, 3.977, 10.336], [9.912, 2.078, 5.802], [6.963, 6.157, 5.746], [6.926, 2.454, 8.583], [1.065, 4.681, 9.058], [3.625, 4.202, 5.847], [1.872, 6.428, 7.246], [3.696, 0.691, 12.282], [7.634, 9.312, 8.393], [4.103, 9.178, 10.486], [6.299, 3.822, 9.148], [0.834, 0.013, 12.338], [3.558, 1.579, 7.616], [3.666, 2.724, 5.158], [6.755, 4.078, 10.673], [4.91, 9.845, 9.24], [5.663, 2.458, 12.466], [4.324, 0.111, 5.542], [2.386, 6.914, 5.763], [5.187, 4.408, 6.215], [7.48, 7.823, 7.649], [0.422, 9.185, 11.482], [4.714, 9.126, 6.087], [2.556, 3.998, 7.071], [0.748, 9.425, 9.894], [2.417, 7.578, 13.269], [6.385, 3.915, 12.24], [6.402, 3.738, 16.342], [6.7, 4.818, 6.592], [1.29, 4.928, 7.482], [1.235, 7.906, 12.174], [7.956, 0.292, 7.684], [6.414, 5.74, 23.855], [1.164, 8.494, 22.094], [9.789, 3.278, 18.388], [1.155, 5.767, 21.903], [3.635, 8.611, 13.047], [0.502, 1.698, 17.806], [8.379, 9.959, 17.998], [4.668, 8.496, 22.082], [4.666, 0.521, 21.897], [6.414, 0.49, 23.85], [0.563, 1.852, 14.357], [2.911, 5.742, 23.848], [9.916, 9.614, 22.392], [8.162, 1.777, 23.487], [2.816, 4.524, 20.241], [8.162, 7.026, 23.484], [2.997, 8.466, 18.716], [10.152, 7.039, 19.714], [9.996, 4.574, 20.224], [4.664, 1.779, 23.481], [4.662, 3.245, 22.092], [4.913, 0.611, 19.68], [6.414, 4.895, 20.213], [9.913, 8.179, 23.919], [4.689, 4.442, 18.295], [8.193, 0.792, 19.744], [6.411, 8.182, 23.906], [4.49, 5.691, 19.776], [4.663, 7.031, 23.476], [0.63, 4.792, 17.927], [6.411, 2.932, 23.916], [6.439, 1.963, 20.075], [1.159, 3.242, 22.091], [9.911, 5.737, 23.855], [8.169, 8.491, 22.094], [9.786, 8.489, 18.373], [9.909, 4.361, 22.384], [9.91, 2.93, 23.912], [2.856, 7.155, 20.2], [8.139, 4.568, 18.334], [8.357, 5.828, 19.823], [2.91, 4.362, 22.384], [9.758, 9.819, 20.202], [2.917, 8.181, 23.905], [0.966, 6.018, 16.262], [9.917, 0.489, 23.863], [7.781, 3.231, 15.128], [7.859, 7.422, 18.727], [2.911, 2.931, 23.911], [2.916, 9.614, 22.38], [8.169, 0.516, 21.906], [4.665, 5.766, 21.899], [4.934, 7.286, 18.583], [1.162, 1.778, 23.483], [2.918, 0.49, 23.848], [3.044, 10.13, 20.149], [8.108, 2.014, 18.072], [6.423, 9.811, 20.024], [6.37, 3.366, 18.39], [6.414, 4.363, 22.386], [8.16, 3.238, 22.092], [1.16, 7.028, 23.483], [9.755, 1.997, 20.042], [6.326, 8.945, 16.261], [8.161, 5.766, 21.902], [1.285, 5.792, 19.667], [5.16, 1.677, 17.934], [4.534, 9.768, 18.091], [1.159, 0.519, 21.902], [1.175, 9.346, 18.328], [6.42, 9.614, 22.381], [6.389, 8.642, 18.142], [0.828, 3.942, 13.769], [2.118, 6.837, 17.816], [9.519, 0.911, 16.344], [7.531, 1.301, 15.363], [9.996, 7.87, 14.233], [10.022, 7.669, 16.564], [7.854, 10.38, 11.584], [2.08, 4.727, 15.382], [3.28, 3.359, 13.003], [5.926, 9.794, 12.396], [1.693, 7.624, 14.723], [8.945, 1.131, 12.936], [0.98, 0.614, 19.688], [2.841, 2.712, 16.806], [10.082, 10.017, 14.688], [5.65, 0.517, 16.043], [9.413, 8.805, 12.02], [4.75, 5.983, 15.772]]}, "structure_after_r2SCAN": {"cell_angstrom": [10.5, 10.5, 29.0], "elements": "O O Si O O O O Si O O O Si O O O Si O Si Si O O O O O O O Si O Si Si O O O Si O O Si O Si O Si O O O O Si O O Si O Si O O O O Si O O Si O O Si Si O O Si Si O Si Si O O O O Hf O O O O O O O O O Hf Hf O Hf Hf O O Hf O Hf O O O Hf O Hf Hf O O O O O O Hf Hf O O O Hf Hf O O Hf O Hf O O Hf O O O Hf O O O O Hf Hf O Hf O O O Hf O O O O Hf Hf Eu O Eu O Eu O Eu O O O O O Eu Rb O Eu O Rb", "tags": "100010011000011001001011001001101010111110011001111100111000010011110011221211122212221211122112112121212221221112121211222212211112221121112121111111111111111111", "positions_angstrom": [[6.523, 9.536, 9.557], [10.329, 9.98, 5.306], [3.38, 1.358, 6.009], [6.757, 5.049, 8.203], [9.553, 3.211, 15.691], [6.169, 8.656, 5.506], [4.841, 9.188, 7.688], [4.401, 9.886, 12.055], [3.11, 4.988, 10.678], [3.032, 5.545, 5.081], [8.821, 7.913, 5.382], [7.364, 7.682, 6.049], [7.902, 3.769, 6.234], [9.002, 9.143, 9.296], [4.353, 1.673, 14.575], [0.332, 0.782, 6.124], [10.494, 8.426, 7.414], [3.865, 2.222, 9.025], [10.331, 9.633, 8.504], [9.469, 2.91, 8.23], [8.646, 1.231, 10.137], [4.723, 3.605, 8.83], [10.21, 5.815, 14.583], [4.78, 0.956, 9.547], [10.488, 4.592, 6.526], [1.016, 7.548, 5.115], [8.353, 1.695, 8.657], [3.54, 8.05, 5.743], [9.413, 3.357, 6.67], [3.691, 5.012, 12.169], [0.885, 3.924, 11.591], [0.295, 0.471, 7.728], [2.542, 2.594, 9.863], [10.304, 8.426, 5.784], [5.3, 5.193, 12.322], [1.853, 0.997, 5.689], [10.751, 0.837, 13.446], [3.07, 6.286, 12.932], [4.278, 2.135, 13.057], [7.685, 4.323, 13.128], [1.81, 4.01, 10.312], [9.912, 2.078, 5.802], [6.963, 6.157, 5.746], [6.922, 2.423, 8.498], [1.031, 4.673, 9.043], [3.625, 4.202, 5.847], [1.872, 6.428, 7.246], [3.767, 0.907, 12.128], [7.666, 9.288, 8.443], [4.177, 9.233, 10.534], [6.307, 3.785, 9.087], [0.944, 0.206, 12.109], [3.558, 1.579, 7.616], [3.666, 2.724, 5.158], [6.834, 4.014, 10.584], [4.955, 9.857, 9.234], [5.825, 2.58, 12.558], [4.324, 0.111, 5.542], [2.386, 6.914, 5.763], [5.187, 4.408, 6.215], [7.48, 7.823, 7.649], [0.431, 9.331, 11.403], [4.714, 9.126, 6.087], [2.556, 3.998, 7.071], [0.81, 9.448, 9.828], [2.44, 7.754, 13.199], [6.458, 4.059, 12.141], [6.61, 3.72, 16.049], [6.7, 4.818, 6.592], [1.29, 4.928, 7.482], [1.195, 8.054, 12.158], [8.017, 0.268, 7.715], [6.601, 5.88, 23.591], [1.351, 8.634, 21.83], [9.949, 3.392, 18.163], [1.342, 5.906, 21.639], [3.574, 8.893, 13.072], [0.665, 1.875, 17.548], [8.492, 10.037, 17.808], [4.855, 8.636, 21.819], [4.853, 0.661, 21.634], [6.601, 0.63, 23.586], [1.154, 1.78, 14.375], [3.098, 5.881, 23.585], [10.103, 9.754, 22.128], [8.349, 1.917, 23.223], [3.011, 4.639, 19.98], [8.35, 7.166, 23.221], [3.198, 8.539, 18.504], [10.335, 7.115, 19.491], [10.176, 4.674, 19.976], [4.851, 1.918, 23.217], [4.849, 3.384, 21.828], [5.109, 0.71, 19.432], [6.603, 5.012, 19.974], [10.1, 8.318, 23.655], [4.918, 4.565, 18.017], [8.356, 0.914, 19.503], [6.598, 8.321, 23.642], [4.693, 5.776, 19.521], [4.85, 7.171, 23.212], [0.767, 4.908, 17.692], [6.598, 3.071, 23.652], [6.625, 2.07, 19.796], [1.346, 3.382, 21.828], [10.098, 5.877, 23.591], [8.357, 8.631, 21.83], [9.94, 8.594, 18.232], [10.096, 4.5, 22.121], [10.097, 3.069, 23.648], [3.032, 7.255, 19.976], [8.308, 4.653, 18.074], [8.531, 5.9, 19.575], [3.097, 4.502, 22.121], [9.933, 9.952, 19.958], [3.104, 8.32, 23.642], [1.106, 6.186, 16.06], [10.104, 0.628, 23.6], [7.868, 3.106, 14.747], [8.037, 7.522, 18.573], [3.098, 3.07, 23.648], [3.104, 9.753, 22.117], [8.356, 0.655, 21.643], [4.852, 5.906, 21.635], [5.119, 7.389, 18.4], [1.349, 1.917, 23.22], [3.105, 0.629, 23.584], [3.27, 10.202, 19.91], [8.307, 2.107, 17.805], [6.608, 9.93, 19.801], [6.553, 3.433, 18.065], [6.601, 4.502, 22.122], [8.347, 3.377, 21.828], [1.348, 7.168, 23.219], [9.901, 2.133, 19.795], [6.504, 8.83, 16.039], [8.348, 5.905, 21.639], [1.472, 5.902, 19.417], [5.316, 1.757, 17.694], [4.744, 9.84, 17.849], [1.346, 0.659, 21.639], [1.356, 9.41, 18.117], [6.607, 9.753, 22.117], [6.585, 8.707, 17.928], [0.707, 3.915, 13.768], [2.309, 6.927, 17.617], [9.66, 0.921, 16.146], [7.57, 1.179, 15.07], [9.909, 7.926, 14.093], [10.129, 7.828, 16.428], [7.907, 10.815, 11.931], [2.165, 4.885, 15.153], [3.402, 3.535, 12.878], [5.926, 9.997, 12.546], [1.73, 7.724, 14.649], [9.363, 1.683, 13.121], [1.204, 0.757, 19.405], [3.0, 2.932, 16.621], [10.273, 10.097, 14.44], [5.652, 0.444, 15.79], [9.405, 9.1, 11.975], [5.016, 6.063, 15.479]]}, "run_times": ["melt and quench of 2 cells with the learned potential PET-MAD, 64 runs (162 atoms): 2,958 to 5,435 s each on 4 vCPUs (AMD EPYC, Intel Xeon).", "r²SCAN relaxation in VASP, 127 runs (162 atoms): 1,085 to 6,194 s each on 16 vCPUs (AMD EPYC, Intel Xeon).", "HSE06 single point in VASP, 4 runs (162 atoms): 1,265 to 1,934 s each on 16 vCPUs (AMD EPYC, Intel Xeon)."]}